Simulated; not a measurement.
{"formula": "LaAg5F8", "space_group": "I-4m2", "property": "relaxed structure and formation energy", "method": {"name": "r²SCAN", "program": "dft", "known_error": "On oxides and halides in our tests, it missed measured formation enthalpies by 0.07 eV per atom and volumes by 1% on average. Its competing phases and elements may have used any of our builds. Put on one zero, their energies agreed within 0.13 meV per atom in nine of ten, but about one magnetic run in fifty ended in another state."}, "notes": ["The hull is built from a list of measured and predicted phases of these elements, in the same method. Most of those were relaxed by a learned potential and then loosely by DFT, which in a few left the potential's cell as it was.", "In our tests the cohesive energies of 22 transition metals missed by 0.4 eV per atom on average, and a compound carries its elements' errors in proportion.", "A label such as Ag1 counts that element's sites, in the structure's order.", "The formation energy is relative to fcc Ag, double hcp La and F₂ molecules.", "Our list of phases has no other structure of this formula, so none was compared.", "r²SCAN puts Cu's and Ag's filled d levels too high, so such a compound's gap is typically 1 to 2 eV too narrow, and can close."], "caution": "Some of these results are doubtful; see the notes after them.", "values": {"formation_energy_eV_per_atom": -2.074, "energy_above_hull_meV_per_atom": 41, "cohesive_energy_eV_per_atom": 3.88, "band_gap_eV": 1.29, "gap_is_direct": false, "least_direct_gap_eV": 1.49, "density_g_per_cm3": 6.45, "volume_Å3_per_atom": 15.28, "magnetic_order": "none", "dimensions_of_bonding": 3, "is_polar": false, "nearest_neighbours_Å": {"Ag–F": 2.35, "La–F": 2.38}, "neighbours": {"Ag1": "4 F at 2.38 Å and 4 Ag at 3.08 Å [AgF₄ square]", "Ag2": "6 F at 2.35 to 2.64 Å and 3 Ag (2 at 2.94 and 1 at 3.08 Å)", "La": "8 F (4 at 2.38 and 4 at 2.46 Å) [LaF₈ triangular dodecahedron]", "F1": "1 La at 2.38 Å and 3 Ag (2 at 2.42 and 1 at 2.43 Å)", "F2": "4 Ag (1 at 2.35, 1 at 2.38 and 2 at 2.64 Å) and 1 La at 2.46 Å"}, "shortest_distances_of_other_pairs_Å": {"Ag–La": 3.69}, "lowest_mixture_of_other_formulas": [{"formula": "AgF", "space_group": "P6_3/mmc", "share_of_atoms": 0.714, "formation_energy_eV_per_atom": -1.159, "structure_is_from": "our own calculations"}, {"formula": "LaF3", "space_group": "P-3c1", "share_of_atoms": 0.286, "formation_energy_eV_per_atom": -4.508, "structure_is_from": "the Materials Project"}], "energy_above_that_mixture_meV_per_atom": 41}, "structure": {"cell": {"a": 7.572, "c": 7.46}, "sites": [["Ag", "2a", 0, 0, 0], ["Ag", "8i", 0.2474, 0, 0.3272], ["La", "2c", 0, 0.5, 0.25], ["F", "8i", 0.2014, 0, 0.6492], ["F", "8i", 0.3133, 0, 0.0197]], "relaxed_in": "r²SCAN", "before_relaxation": {"source": "a calculated one from the Alexandria database", "space_group": "I-4m2", "cell": {"a": 7.65, "c": 7.652}, "sites": [["Ag", "2a", 0, 0, 0], ["Ag", "8i", 0.2494, 0, 0.3301], ["La", "2c", 0, 0.5, 0.25], ["F", "8i", 0.2044, 0, 0.6534], ["F", "8i", 0.3114, 0, 0.0178]]}}, "notes_on_the_results": {"notes": ["A learned potential took the relaxation's first steps, and DFT finished it. Its relaxation looked for no distortion of lower symmetry, except any that an order of spins or orbitals brings. A separate calculation of its harmonic phonons, in the same method, gave an imaginary mode. That may mean that the crystal would distort at 0 K. These values are for the structure as given.", "Through its 4 F, Ag1 shares corners with 12 Ag (Ag–F–Ag 81 to 124°) and 4 La. Through its 6 F, Ag2 shares a face with 1 La, edges with 6 Ag, and corners with 3 Ag (Ag–F–Ag 81 to 124°) and 3 La. Through its 8 F, La shares faces with 4 Ag, and corners with 16 Ag.", "The AgF in the mixture lies 20 meV per atom below a measured form, which is in space group Fm-3m (COD 9008598).", "The relaxed crystal is itself among the listed phases, one from Alexandria.", "No moments survive from a start with parallel spins.", "The band gap is indirect, from the zone-boundary point k = (0.5, 0.5, 0.5) to Γ. The least direct gap lies at Γ. Here k is in the reciprocal axes of the conventional cell."]}, "run_times": {"relaxation_and_ground_state": ["The learned potential PET-MAD, first guess at the structure, which DFT may not use (14 atoms): 10 s on 4 vCPUs (Intel Xeon).", "r²SCAN single point, 2 runs (14 atoms): 14 s (45 k-points, spin-polarised) and 17 s (192 k-points) on 4 vCPUs (AMD EPYC).", "r²SCAN relaxation (14 atoms, 45 k-points, 5 steps): 13 s on 4 vCPUs (AMD EPYC).", "r²SCAN single point with band energies, 2 runs (14 atoms, 45 k-points): 8 s (bands at 7 k-points) and 14 s (bands at 37 k-points) on 4 vCPUs (AMD EPYC).", "Together these used 5.1 vCPU-minutes."]}}